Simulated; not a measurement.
{"series": "HBr splitting across Ga–O in amorphous films", "what_changes": "the film", "about": "These values are gathered from the members' own records, and the series may have further members that aren't given here. A pair of members is compared in the methods that have both. The methods disagree on it if two put it in opposite orders, each by more than any stated margin, and it's otherwise too close to tell if one is within that margin. Signs are counted likewise. A percentage is null where the mean size is within the margin. Agreement between methods doesn't show that they're right.", "quantities": [{"quantity": "the lowest energy of reaction, in eV", "methods_and_checks": ["Plane-wave PAW DFT in VASP 6.6.1, at Γ, in periodic amorphous cells with no surface, which a learned potential quenched or annealed and DFT relaxed. The learned potential PET-MAD searched the bonds, and r²SCAN+rVV10 repeated a few. The other methods are single points at its structures. A molecule H–Y splits across a bond M–X, to give M–Y and X–H. It reacts, with no second one to help it, and energies have no zero-point term. A top is a path's highest saddle, and its barrier counts from the lowest minimum found before it, inside the film. A lowest value is among the few bonds that DFT repeated, and a typical one is a mean over about three near the potential's median. Energies over the free gas include the strain of making room in a cell of fixed volume, which a surface would spare, and which can outweigh the bonds' own energies in a dense film or for a large molecule. At a metal, Y usually ends among several cations, of which M is only one and needn't be the nearest, so a film's different bonds can give much the same products. In a silicate X may have no second Si, so that the reaction there cuts no bridge between two Si. These reactions missed our thin check against measurements: the lowest energies of reaction were about 1.1 eV (530%) too low, the measured ones lay between our lowest and typical ones, and one of three orders was wrong. In small molecules all four functionals put such tops about 0.2 eV (15%) under CCSD(T)'s, so their agreement doesn't bound the error. A typical value is also unsure by about 0.2 eV (11 to 27%), from the choice of bonds. In films with a metal, a harder search moved values by up to 0.4 eV (about half their size), and a large molecule's typical ones by far more."], "members": [{"member": "amorphous Ga₂O₃", "note": "M and X stay bonded.", "r²SCAN+rVV10": -1.68, "r²SCAN": -1.22, "rev-vdW-DF2": -1.33, "PBE0-D3(BJ)": -1.72}, {"member": "amorphous InGaZnO₄", "note": "With the gas taken from the path's start, the film relaxes to a form 0.53 eV over its first, so energies over the bare film may be too high by as much.", "r²SCAN+rVV10": -0.99, "r²SCAN": -0.44, "rev-vdW-DF2": -1.03, "PBE0-D3(BJ)": -0.64}], "agreement": {"margin": 0.1, "all methods": {"on_each_member's_sign": {"agree": 2, "disagree": 0}, "on_each_pair's_order": {"agree": 1, "disagree": 0}}, "r²SCAN against r²SCAN+rVV10": {"on_each_member's_sign": {"agree": 2, "disagree": 0}, "on_each_pair's_order": {"agree": 1, "disagree": 0}, "mean_difference": 0.505, "mean_absolute_difference_as_percent_of_the_mean_size": 37.8, "mean_absolute_difference_in_changes_between_members_as_percent_of_their_mean_size": 13.0}, "rev-vdW-DF2 against r²SCAN+rVV10": {"on_each_member's_sign": {"agree": 2, "disagree": 0}, "on_each_pair's_order": {"agree": 1, "disagree": 0}, "mean_difference": 0.155, "mean_absolute_difference_as_percent_of_the_mean_size": 14.6, "mean_absolute_difference_in_changes_between_members_as_percent_of_their_mean_size": 56.5}, "PBE0-D3(BJ) against r²SCAN+rVV10": {"on_each_member's_sign": {"agree": 2, "disagree": 0}, "on_each_pair's_order": {"agree": 1, "disagree": 0}, "mean_difference": 0.155, "mean_absolute_difference_as_percent_of_the_mean_size": 14.6, "mean_absolute_difference_in_changes_between_members_as_percent_of_their_mean_size": 56.5}}}, {"quantity": "a typical energy of reaction, in eV", "methods_and_checks": ["Plane-wave PAW DFT in VASP 6.6.1, at Γ, in periodic amorphous cells with no surface, which a learned potential quenched or annealed and DFT relaxed. The learned potential PET-MAD searched the bonds, and r²SCAN+rVV10 repeated a few. The other methods are single points at its structures. A molecule H–Y splits across a bond M–X, to give M–Y and X–H. It reacts, with no second one to help it, and energies have no zero-point term. A top is a path's highest saddle, and its barrier counts from the lowest minimum found before it, inside the film. A lowest value is among the few bonds that DFT repeated, and a typical one is a mean over about three near the potential's median. Energies over the free gas include the strain of making room in a cell of fixed volume, which a surface would spare, and which can outweigh the bonds' own energies in a dense film or for a large molecule. At a metal, Y usually ends among several cations, of which M is only one and needn't be the nearest, so a film's different bonds can give much the same products. In a silicate X may have no second Si, so that the reaction there cuts no bridge between two Si. These reactions missed our thin check against measurements: the lowest energies of reaction were about 1.1 eV (530%) too low, the measured ones lay between our lowest and typical ones, and one of three orders was wrong. In small molecules all four functionals put such tops about 0.2 eV (15%) under CCSD(T)'s, so their agreement doesn't bound the error. A typical value is also unsure by about 0.2 eV (11 to 27%), from the choice of bonds. In films with a metal, a harder search moved values by up to 0.4 eV (about half their size), and a large molecule's typical ones by far more."], "members": [{"member": "amorphous Ga₂O₃", "note": "It's over 3 bonds. The potential found a path of this reaction's own at only 12 of 24 random bonds. M and X stay bonded at 1 of them. A doubt at one of them: With the gas taken from the path's start, the film relaxes to a form 2.11 eV over its first, so energies over the bare film may be too high by as much. A doubt at one of them: With the gas taken from the path's start, the film relaxes to a form 0.21 eV over its first, so energies over the bare film may be too high by as much.", "r²SCAN+rVV10": 1.4, "r²SCAN": 1.85, "rev-vdW-DF2": 1.65, "PBE0-D3(BJ)": 1.34}, {"member": "amorphous InGaZnO₄", "note": "It's over 3 bonds. M and X stay bonded at 3 of them. A doubt at one of them: With the gas taken from the path's start, the film relaxes to a form 1.71 eV over its first, so energies over the bare film may be too high by as much. A doubt at one of them: With the gas taken from the path's start, the film relaxes to a form 1.67 eV over its first, so energies over the bare film may be too high by as much.", "r²SCAN+rVV10": 1.46, "r²SCAN": 1.92, "rev-vdW-DF2": 1.77, "PBE0-D3(BJ)": 1.31}], "agreement": {"margin": 0.1, "all methods": {"on_each_member's_sign": {"agree": 2, "disagree": 0}, "on_each_pair's_order": {"agree": 0, "disagree": 0, "too_close_to_tell": 1}}, "r²SCAN against r²SCAN+rVV10": {"on_each_member's_sign": {"agree": 2, "disagree": 0}, "on_each_pair's_order": {"agree": 0, "disagree": 0, "too_close_to_tell": 1}, "mean_difference": 0.455, "mean_absolute_difference_as_percent_of_the_mean_size": 31.8, "mean_absolute_difference_in_changes_between_members_as_percent_of_their_mean_size": null}, "rev-vdW-DF2 against r²SCAN+rVV10": {"on_each_member's_sign": {"agree": 2, "disagree": 0}, "on_each_pair's_order": {"agree": 0, "disagree": 0, "too_close_to_tell": 1}, "mean_difference": 0.28, "mean_absolute_difference_as_percent_of_the_mean_size": 19.6, "mean_absolute_difference_in_changes_between_members_as_percent_of_their_mean_size": null}, "PBE0-D3(BJ) against r²SCAN+rVV10": {"on_each_member's_sign": {"agree": 2, "disagree": 0}, "on_each_pair's_order": {"agree": 0, "disagree": 0, "too_close_to_tell": 1}, "mean_difference": -0.105, "mean_absolute_difference_as_percent_of_the_mean_size": 7.3, "mean_absolute_difference_in_changes_between_members_as_percent_of_their_mean_size": null}}}]}